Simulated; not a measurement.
{"formula": "CdSiSb2", "space_group": "I-42d", "property": "point defect", "of": {"defect": "P on Si's site"}, "method": {"name": "r²SCAN+rVV10 supercell at one k-point, searched from several starting structures in PBEsol, corrected for its size, and set against HSE06's band edges", "program": "VASP 6.6.1, with our DFT code for the band edges and the permittivity, and pydefect 0.10.1 for the correction"}, "notes": ["Charges from +1 to −3 were calculated, in a supercell of 48 atoms whose images lie 11.6 Å apart. There, at one mean-value k-point, away from Γ, VASP relaxed 20 defect structures with PBEsol, and then, with r²SCAN+rVV10, the best at each charge that the defect held. A relaxation stops, often at its first step in the second functional, once it is predicted to gain under 4 meV more in the first or 8 meV in the second, and that gain is counted. One that runs out of steps may have up to 50 meV left. The size correction (after Kumagai and Oba) uses a static permittivity of 16.0.", "Only the nearest neighbours are listed, so longer bonds may be left out.", "The remaining notes are on the crystal's structure and ground state.", "Without spin–orbit coupling, a narrow gap in r²SCAN+rVV10 of a compound of Sb, Te, Hg or Tl can be too wide as well as too narrow.", "With spin–orbit coupling a gap in r²SCAN+rVV10 is usually too narrow, so it needn't be nearer the real one than the gap without."], "caution": "Some of these results are doubtful; see the notes after them.", "structure": {"cell": {"a": 6.318, "c": 11.984}, "sites": [["Cd", "4a", 0, 0, 0], ["Si", "4b", 0, 0, 0.5], ["Sb", "8d", 0.2788, 0.25, 0.125]], "relaxed_in": "r²SCAN+rVV10", "starting_structure": "a calculated one from the Alexandria database"}, "values": {"host_band_gap_eV": 0.94, "stable_charges": [1, -1], "further_charges_may_be_stable": true, "transition_levels": [{"charges": "+1/-1", "above_valence_band_eV": 0.65, "below_conduction_band_eV": 0.28}], "formation_energy_with_fermi_level_at_valence_band_top_eV": {"+1": 0.81, "0": 1.47, "-1": 2.12, "-2": 3.27, "-3": 4.39}, "formation_energy_with_fermi_level_in_mid_gap_eV": 1.28, "growth_for_these_energies": {"favours_the_defect": "most", "chemical_potentials_from_elements_at_0_K_eV": {"P": -0.48, "Si": 0.0}, "in_equilibrium_with": ["the phases into which the crystal would decompose, in its place", "elemental Sb", "elemental Si", "solid CdSb from the Materials Project", "solid CdSiP₂ from the Materials Project"]}, "capture_of_a_carrier": {"charge_before": -1, "captures": "hole", "zero_phonon_line_eV": 0.64, "relaxation_energy_eV": 0.63, "mean_phonon_energy_meV": null, "huang_rhys_factor": null, "classical_barrier_to_nonradiative_capture_eV": null, "emission_peak_if_radiative_eV": null, "emission_width_at_300_K_eV": null}}, "ground_state": {"method": "r²SCAN+rVV10", "program": "our DFT code", "energy_above_hull_meV_per_atom": 79, "magnetic_order": "none"}, "notes_on_the_results": {"notes": ["Aligned by the mean electrostatic potential, HSE06's valence-band top lies 0.16 eV below r²SCAN+rVV10's, and its conduction-band bottom 0.14 eV above r²SCAN+rVV10's, whose gap is 0.64 eV with the supercell's settings. These values leave out spin–orbit coupling, which narrows the ground state's gap by 0.14 eV. Unless it is said below, a deep level stays put while those edges move, so its depth changes by that edge's shift.", "The level (+1/−1) takes more than one electron at once, but there the charge 0 lies 0.01 eV higher, so near that a negative U isn't shown.", "At a charge of +1, it has 4 Sb at 2.59 Å, where Si had 4 Sb at 2.59 Å. At a charge of −1, it has 3 Sb at 2.54 to 2.59 Å, where Si had 4 Sb at 2.59 Å (of which 1 Sb is now 3.81 Å away), and lies 1.6 Å off the site.", "At a charge of −3 it or the atoms near it can rearrange, but the best such structure that was found misses being stable by 0.40 eV where it comes nearest: it has 3 Sb at 2.50 to 2.78 Å, where Si had 4 Sb at 2.59 Å (of which 1 Sb is now 3.81 Å away), and lies 1.7 Å off the site.", "These energies put the crystal 79 meV per atom above its competing phases of other formulas, so it is taken as level with them, which narrows the chemical potentials' range or fixes them.", "At a charge of −1 the defect can capture a hole from the valence-band top, which frees 0.64 eV. The atoms then rearrange, by 14.3 amu^½ Å in mass-weighted distance, and give 0.63 eV to phonons, so the emission peaks at 0.01 eV. An atom moves by 1.5 Å or more, so that distance is too long if a like site lies nearer. By the forces that set off that motion, the phonons' mean energy is 6 meV, and so the Huang–Rhys factor is 110. That makes the band 0.14 eV wide at half its height in the cold, and 0.43 eV at 300 K. The two states' parabolas cross 0.00 eV up, which is the classical barrier to capture without light. Any error in HSE06's gap passes into these energies. This capture is at the level (0/−1), 0.64 eV above the valence-band top and 0.29 eV below the conduction-band bottom. That isn't among the levels above, since the state at a charge of 0 misses being stable by 0.01 eV where it comes nearest. In that state, with one unpaired electron and 70% of the atoms' spin on four Sb and one P, it has 4 Sb at 2.63 Å, where Si had 4 Sb at 2.59 Å. One pair of parabolas doesn't describe so long a move, so the phonons' energy, the Huang–Rhys factor and the barrier can't be trusted. By these energies so much of what the capture frees goes to phonons that it would hardly give light, so its peak and width are only for information. In our tests in GaN, this method's emission peaks were 0.15 to 0.9 eV too low.", "No growth is in equilibrium with so unstable a crystal. Its own atoms' chemical potentials are on average 0.08 eV higher than those that are used, and one element's may be many times that, which would shift the formation energies, but not the levels."], "on_the_method": {"known_error": "Twenty donors' levels were 0.15 eV from measured ones on average, but the seven deeper than 0.1 eV were 0.4 off and the worst 1.4; formation energies were 0.5 eV off for Schottky and Frenkel pairs, nearly all in halides, and a like calculation of neutral oxygen vacancies was 0.8 eV off."}}, "run_times": {"this_property": ["Our DFT code, r²SCAN single point, 2 runs (8 atoms): 6 s (36 k-points) and 9 s (200 k-points) on 4 vCPUs (AMD EPYC).", "Our DFT code, r²SCAN single point with band energies, 2 runs (8 atoms, 5×5×5 k-mesh): 9 s (bands at 3 k-points) and 19 s (bands at 61 k-points) on 4 vCPUs (AMD EPYC).", "Our DFT code, HSE06 single point with band energies (8 atoms, 75 k-points, bands at 2 k-points): 62 s on 16 vCPUs (AMD EPYC).", "Our DFT code, r²SCAN single point with band energies (8 atoms, 75 k-points, bands at 4 k-points): 15 s on 4 vCPUs (Intel Xeon).", "Our DFT code, r²SCAN DFPT Γ-point phonons, permittivity and Born charges with their ground state (8 atoms, 200 k-points, further k-points of its own for the field's response): 1.9 min on 16 vCPUs (Intel Xeon).", "pydefect, finite-size charge corrections, 22 runs: 2 to 3 s each on 4 vCPUs (AMD EPYC), summing to 60 s.", "Its runs, timed or not, include those on the perfect crystal, and any on an element, but not those behind its hull of competing phases."]}}